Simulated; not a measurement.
{"step": "Mo(NH2)Br* → Mo(NH2)* + Br*", "face": "β-Mo₂N(001)", "about": "Part of a network of reactions for the thermal atomic layer deposition of Mo2N on itself. The slab was cut from the crystal at rev-vdW-DF2's lattice (a = 4.244, c = 7.987 Å), and is 10.3 Å thick, with its lowest 67% of atoms held and Mo and N outermost. In rev-vdW-DF2 it had the lowest surface energy of 12 endings with the film's own formula, of 8 low-index faces that aren't polar, each in its smallest cell. In rev-vdW-DF2's tests of this slab with Cl, CO and an adatom, a finer k-mesh than the energies' moved an energy of adsorption by up to 0.03 eV (1.3%), a wider cell (where the site was the same) by 0.01 eV (0.4%), and more held layers by 0.01 eV (0.6%), where the percentages are of those energies' mean size. In rev-vdW-DF2 3.5% of the bulk crystal's phonon modes are imaginary, down to 125i cm⁻¹, so it may distort, though this slab didn't. By that functional's static energies this ending would take up more N wherever the film is stable, so a lone fragment here binds to a face that would probably be partly covered. Vibrations are taken on a rigid slab, so by the reduced mass the stretch of a bond to one of its N, other than H's, can be a quarter or more too low. The film is taken to be this form of the crystal, though it may grow in another, or be amorphous.", "method": "Plane-wave PAW DFT in our DFT code. rev-vdW-DF2 made the structures and vibrations, from starts that learned potentials proposed, and r²SCAN+rVV10, optB88-vdW and RPBE are single points on those structures. optB88-vdW is close kin to rev-vdW-DF2, so their agreement shows little, and RPBE has no dispersion, so it binds large fragments too weakly. A star marks what is adsorbed. Each fragment is alone in its cell on a clean face, where a film that grows is crowded and rough. Energies are electronic, with no zero-point energy unless they say so. The slab is Mo72N36, with its lowest 72 atoms held, in a cell of 1.08 nm² by 25 Å, with a dipole correction. Its k-mesh is 2×2 shifted for structures and 3×3 shifted for energies, which are extrapolated from a Gaussian smearing of 0.2 eV. Each energy had a search for lower electronic states. rev-vdW-DF2's also tested for a magnet, and the other methods have spin only where it found one. Wavenumbers are with the slab held still, so by the reduced mass the stretch of a bond to one of its atoms is too low, by up to about half where that atom is much the lighter. Reactants and products are each at their lowest found, and apart, from runs that aren't among those timed here. Atoms count as bonded within 1.22 times the sum of their covalent radii plus 0.1 Å, and hollows of different stacking aren't told apart.", "search": "The learned potential PET-MAD began 18 scans and 40 guesses with the bonds half made, and refined the lowest, which it also tried at 24 other places. Another learned potential climbed from 32 copies of the lowest tops. DFT tried 3 of the lowest paths, and a lower one may exist. Moves between sites and conformers are taken to be faster than the step. One calculator jumped between all these structures, which is the likely cause of any warning on its trajectory's energy.", "known_errors": ["Against 15 barriers of small molecules on Ru, Rh, Ir and NiAl, derived from measurements (three are those of functionals that match molecular beams, one of them RPBE), the mean absolute error was 0.41 eV (46% of the mean size) in rev-vdW-DF2, 0.50 (55%) in r²SCAN+rVV10, 0.35 (39%) in optB88-vdW and 0.16 (18%) in RPBE. On average rev-vdW-DF2 put the 7 from the gas 0.56 eV (77%) too low, the 5 splittings on the surface 0.29 eV (31%) too low and the 3 recombinations 0.28 eV (22%) too high. In rev-vdW-DF2, 29 differences between them of over 0.2 eV (0.87 on average) were 58% off, and 86% had the right sign. So rev-vdW-DF2 missed our pass mark (0.2 eV and 25%, with differences under 50% off and 85% right in sign). RPBE met it. Trends between faces are barely tested. No measured case had a halogen, a precursor or a large ligand, or was on Mo or a silicide.", "In all 26 whole reactions that were checked against tabulated enthalpies (of metal halides, carbonyls and RuO₄), all four methods put the way from the gaseous precursor to the film too far uphill, by a mean 1.6 to 1.9 eV a molecule (47% to 57% of the mean size). Their spread doesn't show this error, and how it's shared among the steps is unknown.", "A random 162 steps were searched again on PET-MAD alone, about three times as hard and from another seed. In rev-vdW-DF2 its top was over 0.1 eV lower (about 14% of a typical barrier) in 24, and that much higher in 11. Only 10 of the lower ones were converged saddles that lead to the products, and those were at most 0.5 eV lower.", "As a test of the program alone, VASP made r²SCAN+rVV10 single points on the same structures for 1099 steps of smaller fragments without spin. Its barriers differed from our DFT code's by a mean 0.004 eV (0.6% of their mean size), and by at most 0.03."], "outcome": "The top is a saddle that was converged on DFT's forces, with a negative curvature along its mode. DFT relaxations from its two sides gave the structures before and after it. Those could stop at 0.05 eV/Å, so either may be a shelf and no true minimum.", "top_above_the_reactants_eV": {"rev-vdW-DF2": 0.55, "r²SCAN+rVV10": 0.48, "optB88-vdW": 0.6, "RPBE": 0.67, "range": "0.19 eV, 33% of their mean size (0.12 eV without RPBE)"}, "reaction_energy_eV": {"rev-vdW-DF2": 0.44, "r²SCAN+rVV10": 0.43, "optB88-vdW": 0.52, "RPBE": 0.69, "range": "0.26 eV, 50% of their mean size (0.09 eV without RPBE)", "signs": "agree"}, "rates": {"about": "By transition-state theory, at kT/h over the highest in free energy of the top and the two sides, with no tunnelling, diffusion or count of equivalent paths. Where two fragments meet, a constant is per site, and is to be multiplied by both coverages. The adsorbate's atoms vibrate harmonically on a rigid slab, with imaginary modes and those under 50 cm⁻¹ raised to that, which understates the entropy of what is loosely bound.", "°C": [200, 300, 400], "forward": {"rev-vdW-DF2_zero_point_change_to_the_top_eV": -0.01, "rev-vdW-DF2_prefactor_over_the_top_at_300_°C_per_s": "4.5e+12", "log10_rate_constant_per_s": {"rev-vdW-DF2": [6.9, 7.9, 8.7], "r²SCAN+rVV10": [7.6, 8.5, 9.2], "optB88-vdW": [6.4, 7.5, 8.3], "RPBE": [5.7, 6.9, 7.8], "range": [1.9, 1.6, 1.4], "range_without_RPBE": [1.2, 1.0, 0.9]}}, "backward": {"rev-vdW-DF2_zero_point_change_to_the_top_eV": 0.0, "rev-vdW-DF2_prefactor_over_the_top_at_300_°C_per_s": "1.5e+12", "log10_rate_constant_per_s": {"rev-vdW-DF2": [11.1, 11.3, 11.4], "r²SCAN+rVV10": [11.6, 11.7, 11.8], "optB88-vdW": [11.4, 11.5, 11.6], "RPBE": [12.5, 12.5, 12.4], "range": [1.4, 1.2, 1.0], "range_without_RPBE": [0.5, 0.4, 0.4]}}}, "in_rev-vdW-DF2": {"apart": {"Mo(NH2)Br*": "Mo to 4 Mo; Br to 1 Mo; N to 1 Mo", "Mo(NH2)*": "Mo to 5 Mo and 1 N; N to 1 Mo", "Br*": "Br to 4 Mo"}, "along_the_path": {"before": {"eV_against_the_top_on_the_structures_mesh": -0.56, "parting_Mo1–Br2_Å": 2.55, "bonded": "Mo to 4 Mo; Br to 1 Mo; N to 1 Mo"}, "top": {"eV_against_the_top_on_the_structures_mesh": 0.0, "parting_Mo1–Br2_Å": 3.13, "bonded": "Mo to 5 Mo; Br to 2 Mo; N to 1 Mo"}, "after": {"eV_against_the_top_on_the_structures_mesh": -0.13, "parting_Mo1–Br2_Å": 4.02, "bonded": "Mo to 5 Mo and 1 N; Br to 3 Mo; N to 1 Mo"}}, "at_the_top": {"bonds_to_the_slab_Å": {"Mo1–Mo(s)": [2.29, 2.59, 2.7, 2.99, 3.26], "Br2–Mo(s)": [2.63, 3.03], "N3–Mo(s)": [2.17]}, "own_bonds_Å": {"Mo1–Br2": 3.13, "Mo1–N3": 2.11, "N3–H4": 1.02, "N3–H5": 1.03}, "bader_charge_e": -0.54, "bader_charges_e": {"Mo1": 0.5, "Br2": -0.56, "N3": -1.19, "H4": 0.36, "H5": 0.35}, "work_function_eV": {"clean": 4.15, "with_it": 3.94}, "d_band_centre_of_the_bonded_atoms_when_clean_eV": -0.32, "largest_move_of_a_slab_atom_Å": 0.26, "wavenumbers_cm-1": "50i 57 84 129 152 161 213 353 504 610 689 699 1484 3330 3422", "structure_Å": "Mo1 0.00 0.00 1.18; Br2 2.08 -2.13 2.14; N3 -0.99 1.69 1.97; H4 -0.51 2.44 2.46; H5 -1.86 1.47 2.46; Mo(s) 0.19 0.56 -2.03; Mo(s) -1.45 -0.97 -0.30; Mo(s) 1.68 2.00 -0.26; Mo(s) -1.21 1.99 -0.17; Mo(s) 1.94 -0.98 -0.23; Mo(s) 1.70 -3.88 -0.30"}}, "doubts": ["Some of these results are doubtful; see the notes after them."], "notes_on_the_results": {"doubts": ["Mo(NH2)Br* had the program's warning on its electronic state: density in vacuum."]}, "run_times": ["a search for a fragment's poses with the learned potential PET-MAD (113 atoms): 658 s on 16 vCPUs (AMD EPYC).", "a search for a step's saddles with the learned potential PET-MAD (113 atoms): 655 s on 16 vCPUs (AMD EPYC).", "rev-vdW-DF2 search for a saddle and its ends in our DFT code, with the learned potential PET-MAD choosing the steps, 2 runs (113 atoms): 616 to 1,623 s each on 16 vCPUs (AMD EPYC, Intel Xeon).", "rev-vdW-DF2 relaxation of a slab in our DFT code (108 atoms): 56 s on 16 vCPUs (AMD EPYC).", "rev-vdW-DF2 single point on a slab in our DFT code, with a search for lower electronic states, 3 runs (108 to 113 atoms): 35 to 473 s each on 16 vCPUs (AMD EPYC, Intel Xeon).", "r²SCAN+rVV10 single point on a slab in our DFT code, with a search for lower electronic states, 2 runs (108 to 113 atoms): 241 to 332 s each on 16 vCPUs (AMD EPYC, Intel Xeon).", "optB88-vdW single point on a slab in our DFT code, with a search for lower electronic states, 2 runs (108 to 113 atoms): 62 to 247 s each on 16 vCPUs (AMD EPYC, Intel Xeon).", "RPBE single point on a slab in our DFT code, with a search for lower electronic states, 2 runs (108 to 113 atoms): 65 to 180 s each on 16 vCPUs (AMD EPYC, Intel Xeon).", "searches for saddles and their ends with a learned potential, and not DFT (113 atoms): 27 s on one shared H100.", "rev-vdW-DF2 force constants of an adsorbate by finite differences in our DFT code (113 atoms): 1,701 s on 16 vCPUs (Intel Xeon)."]}